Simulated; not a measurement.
{"subject": "In₂O₃ with Si on 3.12% of the In sites (9.5×10²⁰ cm⁻³)", "series": ["Dopants on 3.12% of the In sites of In₂O₃ (9.5×10²⁰ cm⁻³)", "Si on In in In₂O₃"], "host": {"name": "In₂O₃", "space_group": "Ia-3", "conventional_vectors_ang": {"a": [0.0, 0.0, -10.157], "b": [0.0, 10.157, 0.0], "c": [10.157, 0.0, 0.0]}, "about": "Its lattice was relaxed beforehand in our DFT code, with r²SCAN.", "conduction_edge_at": "Γ", "valence_edge_at": "0.19 of the way from Γ to H"}, "cell": {"about": "One neutral dopant in a periodic cell with the undoped lattice, so the dopants form an ordered array, all of them substitutional, with no pairs, clusters or compensating defects. It doesn't show whether so much can be dissolved, or how much of it would be active in a real sample. In particular, one neutral dopant can't form a negative DX centre by taking another's electron.", "formula": "In31O48Si", "nearest_dopants_apart_ang": 10.2, "vectors_ang": [[10.157, 0.0, 0.0], [0.0, 10.157, 0.0], [0.0, 0.0, 10.157]]}, "structure": {"method": "r²SCAN in VASP 6.6.1 (our patched build), on a k-mesh of 3×3×3, through Γ, with our own optimiser. PBEsol first relaxed 12 starts with no symmetry in a cell of 80 atoms: the dopant on each of the 2 distinct sites, and on the best one or two, with its neighbours moved out or in, with a bond broken in either of two ways, and shaken. r²SCAN then relaxed the lowest few there, each with the symmetry that it nearly had, and the best once more with no symmetry and a bond stretched. A form with less symmetry is taken only if it's lower by about 0.03 eV. In r²SCAN, a dopant whose valence differs from the replaced atom's began with a moment, and unless one is given lost it, or was lower without it. A hybrid's own relaxation, which wasn't run, might trap a carrier that this leaves free.", "site": "In 8b, beside 6 O", "point_group": "-3", "keeps_the_site's_symmetry": true, "dopant's_move_ang": 0.0, "bonds_ang": ["O 1.862", "O 1.862", "O 1.862", "O 1.862", "O 1.862", "O 1.862"], "the_replaced_atom's_bonds_ang": ["O 2.183", "O 2.183", "O 2.183", "O 2.183", "O 2.183", "O 2.183"], "atoms_near_the_dopant_ang": ["Si 0.000 0.000 0.000", "O 0.722 -1.216 -1.211", "O 1.211 -0.722 1.216", "O 1.216 1.211 -0.722", "O -0.722 1.216 1.211", "O -1.211 0.721 -1.216", "O -1.216 -1.211 0.722", "In 2.139 0.039 -2.484", "In -2.484 2.139 0.039", "In -0.039 2.484 -2.139", "In -2.139 -0.039 2.484", "In 2.484 -2.139 -0.039", "In 0.039 -2.484 2.139", "In -2.853 -0.033 -2.510", "In 2.510 2.853 0.033", "In 0.033 2.510 2.853", "In 2.853 0.033 2.510", "In -2.510 -2.853 -0.033", "In -0.033 -2.510 -2.853", "O -0.954 -3.697 -1.356", "O 1.356 0.954 3.697", "O 3.696 1.356 0.954", "O 0.954 3.696 1.356", "O -1.356 -0.954 -3.697", "O -3.697 -1.356 -0.954", "O 0.957 1.424 -3.673", "O 3.673 -0.957 -1.423", "O 1.424 -3.673 0.957", "O -0.957 -1.424 3.673", "O -3.673 0.957 1.424", "O -1.424 3.673 -0.957"], "other_forms": [{"energy_over_it_eV": 0.14, "site": "In 24d, beside 6 O", "point_group": "2", "keeps_the_site's_symmetry": true, "dopant's_move_ang": 0.32, "bonds_ang": ["O 1.692", "O 1.692", "O 1.697", "O 1.697", "O 2.701", "O 2.701"]}], "notes": ["Another site or form lies close, and the other methods might prefer it."]}, "lattice_strain": {"method": "r²SCAN in VASP 6.6.1 (our patched build): the doped cell's stress, less the undoped cell's and corrected for the plane waves' cutoff and the forces left on its atoms, over the host's stiffness. This is the strain that would free the cell, to first order, averaged over the dopant's orientations. It includes the free carriers' own effect. The bands below are at the undoped lattice, and the gap's further change is the undoped host's under this strain, in r²SCAN.", "known_error": "Against measured lattices, for 17 dopants in Si, Ge, diamond, GaAs, GaSb and two oxides, the median error in the strain over the dopants' density was 0.25 Å³, or 9%, with every sign right, which passed our check. In those oxides, Nb's in SrTiO₃ was 1% too large, and Sn's in In₂O₃ 37% too small. It has no layered host.", "mean_linear_strain_percent": -0.355, "linear_strain_over_the_dopants'_density_ang3": -3.72, "gap's_further_change_eV": 0.06}, "bands": {"method": "Each method is a self-consistent run in VASP 6.6.1 (our patched build) on the structure above, with a Gaussian smearing of 0.08 eV and no spin–orbit coupling. Our own script unfolds its orbitals by projecting them on the host's Bloch states. A doped cell's band edge is where most of the weight of the host's edge state has gone, so the dopant's own states may lie in the gap beyond it. Where the dopant splits degenerate states, an edge or valley is the mean of those that fold onto one k-point of the cell. Changes are from the same cell with no dopant, and an edge's own shift is against the mean potential at the cores of the host's atoms beyond the dopant's neighbours. A share on an atom is that of the weight within all the atoms' spheres. Carriers count as free where over half of their orbital (or 35%, if that gives a whole number of them) lies on the host's few states nearest the edge, or nearly all on its nearest dozen, and the edge itself holds some. Two filled orbitals that share one such state evenly count as one. The plane waves reach 430 eV, with the PAW files In_d_GW, O_GW and Si_GW. The undoped host's Fermi surface for that many carriers comes from fine k-meshes of its primitive cell, in the same method, at 0 K, and gives the rigid bands' values. The unfolded band's shift and slope at one pair of k-points then give the values with the dopant, and those with the same carriers in a uniform background in its place. Those points lie away from the array's Bragg planes, on HSE06's surface for the nearest of 0.5, 1, 2 or 3 carriers in the cell. An ordered array also slows an orbital just by mixing in the host's states that it folds nearby, as a random alloy wouldn't. So the slope is divided by that which the same mixture of up to 14 of the nearest would have in the rigid bands. The Fermi level and the edges keep the array's repulsion between those states, except among nearly level ones, whose mean is taken. The optical mass is ne²/ε₀ωp², with ωp unscreened, so a measured plasma edge lies lower by about √ε∞. It has no enhancement by phonons. None of these functionals has the carriers' dynamical screening, which narrows a real doped crystal's gap, and only the hybrid has part of their exchange. The absorption edge is the lowest vertical transition that the carriers don't block, whether or not it's allowed, with no excitons or band tails. The band that holds no carriers is taken to shift as its edge does. The array folds host states near the conduction edge onto each other, and the dopant's self-consistent potential mixes them. The scattering potential is the root-mean-square matrix element between those that first become nearly level, about 1.21 eV from the edge and 0.62 Å⁻¹ apart, times the cell's volume. Where a second band is nearly level at the same wavevector, the mean includes the element with it too, which may be zero by symmetry. In the Born approximation the rate of scattering between them goes as its square. It isn't a mobility, and says nothing of scattering between other states. It's left out where the dopant mixes them strongly with further levels.", "known_error": "The masses missed our check against measured plasma energies: for 10 pairs of host and dopant, HSE06's median error was 32%, and the meta-GGAs' 19 to 34%. In HSE06, Mo in In₂O₃ got no mass, and counts as a miss. P in Ge was within 1%, Sn in In₂O₃ about 10% too light, C in GaAs 45% too heavy, and Nb in SrTiO₃ 65% too light. Two labs' masses for Al in ZnO themselves differ by a factor of 1.8. The rise of the absorption edge, or of the Fermi level over the valence edge, missed our check: for 10 donors in oxides and GaN, HSE06's was always above the measured one, by a median of 0.24 eV, or 82%, and the meta-GGAs' by 0.23 to 0.29 eV. It had the right order in 39 of the 41 pairs of one lab's samples that differ by over 0.05 eV. The gap's narrowing by carriers missed our check: for Si in β-Ga₂O₃ and Zn in GaAs, HSE06 gave only about 12% of that inferred from measurements, and the meta-GGAs about 5%. In our tests on F in ZnO and Al in Si, a cutoff of 620 eV with finer grids moved the meta-GGAs' change of gap, Fermi level and mass by at most 1%. For Al in 54 atoms of Si, a finer k-mesh moved HSE06's by 3%, 1% and under 1%. The array's shape matters. For 147 dopants in two shapes of cell, scaled to one concentration, r²SCAN's change of gap differed by a median of 0.012 eV (28% of it), and for one in ten by over 0.04 eV, or more than its own size. Between two shapes of cell, for 120 donors and acceptors in r²SCAN, the dopant's effect on the Fermi level differed by a median of 0.006 eV (2% of its depth), and for one in ten by over 0.04 eV (9%). Its effect on the mass differed by under 4% of the mass for nine in ten.", "HSE06, a screened hybrid": {"k_mesh": "2×2×2, shifted off Γ", "spin": "It was run without spin.", "outcome": "Each dopant gives 1 free electron to the host's conduction band, or 9.5×10²⁰ cm⁻³.", "undoped_gap_eV": 2.587, "gap_change_eV": -0.184, "conduction_edge": {"shift_eV": -0.165, "weight_kept_percent": 98, "on_the_dopant_percent": 1.1}, "valence_edge": {"shift_eV": 0.019, "weight_kept_percent": 87, "on_the_dopant_percent": 0.0, "split_between": [{"shift_eV": -0.301, "weight_percent": 7}, {"shift_eV": 0.032, "weight_percent": 82}]}, "free_electrons": {"with_the_dopant": {"fermi_level_above_the_conduction_edge_eV": 1.216, "fermi_level_above_the_valence_edge_eV": 3.619, "absorption_edge's_rise_eV": 1.042, "optical_mass_in_electron_masses": 0.375, "unscreened_plasma_energy_eV": 1.87}, "undoped_in_a_uniform_background": {"gap_change_eV": -0.108, "fermi_level_above_the_conduction_edge_eV": 1.23, "absorption_edge's_rise_eV": 1.133, "optical_mass_in_electron_masses": 0.367, "unscreened_plasma_energy_eV": 1.89}, "undoped_with_rigid_bands": {"fermi_level_above_the_conduction_edge_eV": 1.201, "absorption_edge's_rise_eV": 1.211, "optical_mass_in_electron_masses": 0.374, "unscreened_plasma_energy_eV": 1.88, "states_at_the_fermi_level_per_eV_cm3": 1.5e+21}}, "band_at_the_fermi_surface": {"slope_over_the_undoped_band's": 1.0, "with_only_the_seven_nearest_put_down_to_the_array": 1.0, "with_the_array's_own_slowing": 1.0, "weight_kept_percent": 97, "on_the_dopant_percent": 0.9, "mostly_in_its_shell": "s", "on_the_replaced_atom_when_undoped_percent": 1.7}, "scattering_potential_for_electrons_eV_ang3": 14.0}, "r²SCAN, a meta-GGA": {"k_mesh": "3×3×3, through Γ", "spin": "It was run without spin.", "outcome": "Each dopant gives 1 free electron to the host's conduction band, or 9.5×10²⁰ cm⁻³.", "undoped_gap_eV": 1.647, "gap_change_eV": -0.094, "conduction_edge": {"shift_eV": -0.078, "weight_kept_percent": 98, "on_the_dopant_percent": 1.0}, "valence_edge": {"shift_eV": 0.016, "weight_kept_percent": 87, "on_the_dopant_percent": 0.0, "split_between": [{"shift_eV": -0.28, "weight_percent": 8}, {"shift_eV": 0.031, "weight_percent": 81}]}, "free_electrons": {"with_the_dopant": {"fermi_level_above_the_conduction_edge_eV": 1.201, "fermi_level_above_the_valence_edge_eV": 2.755, "absorption_edge's_rise_eV": 1.12, "optical_mass_in_electron_masses": 0.397, "unscreened_plasma_energy_eV": 1.82}, "undoped_in_a_uniform_background": {"gap_change_eV": -0.02, "fermi_level_above_the_conduction_edge_eV": 1.212, "absorption_edge's_rise_eV": 1.204, "optical_mass_in_electron_masses": 0.388, "unscreened_plasma_energy_eV": 1.84}, "undoped_with_rigid_bands": {"fermi_level_above_the_conduction_edge_eV": 1.207, "absorption_edge's_rise_eV": 1.219, "optical_mass_in_electron_masses": 0.389, "unscreened_plasma_energy_eV": 1.84, "states_at_the_fermi_level_per_eV_cm3": 1.6e+21}, "rigid_bands'_change_with_spin_orbit_coupling": {"fermi_level's_depth_eV": -0.001, "optical_mass_percent": 0}}, "band_at_the_fermi_surface": {"slope_over_the_undoped_band's": 0.98, "with_only_the_seven_nearest_put_down_to_the_array": 0.98, "with_the_array's_own_slowing": 0.98, "weight_kept_percent": 97, "on_the_dopant_percent": 0.8, "mostly_in_its_shell": "s", "on_the_replaced_atom_when_undoped_percent": 1.8}, "scattering_potential_for_electrons_eV_ang3": 15.0}, "TASK, a meta-GGA made for band gaps": {"k_mesh": "3×3×3, through Γ", "spin": "It was run without spin.", "outcome": "Each dopant gives 1 free electron to the host's conduction band, or 9.5×10²⁰ cm⁻³.", "undoped_gap_eV": 2.672, "gap_change_eV": -0.127, "conduction_edge": {"shift_eV": -0.114, "weight_kept_percent": 98, "on_the_dopant_percent": 1.0}, "valence_edge": {"shift_eV": 0.013, "weight_kept_percent": 88, "on_the_dopant_percent": 0.0, "split_between": [{"shift_eV": -0.304, "weight_percent": 8}, {"shift_eV": 0.034, "weight_percent": 82}]}, "free_electrons": {"with_the_dopant": {"fermi_level_above_the_conduction_edge_eV": 1.103, "fermi_level_above_the_valence_edge_eV": 3.649, "absorption_edge's_rise_eV": 0.99, "optical_mass_in_electron_masses": 0.404, "unscreened_plasma_energy_eV": 1.81}, "undoped_in_a_uniform_background": {"gap_change_eV": -0.053, "fermi_level_above_the_conduction_edge_eV": 1.119, "absorption_edge's_rise_eV": 1.081, "optical_mass_in_electron_masses": 0.394, "unscreened_plasma_energy_eV": 1.83}, "undoped_with_rigid_bands": {"fermi_level_above_the_conduction_edge_eV": 1.11, "absorption_edge's_rise_eV": 1.124, "optical_mass_in_electron_masses": 0.396, "unscreened_plasma_energy_eV": 1.82, "states_at_the_fermi_level_per_eV_cm3": 1.6e+21}}, "band_at_the_fermi_surface": {"slope_over_the_undoped_band's": 0.98, "with_only_the_seven_nearest_put_down_to_the_array": 0.98, "with_the_array's_own_slowing": 0.98, "weight_kept_percent": 97, "on_the_dopant_percent": 0.8, "mostly_in_its_shell": "s", "on_the_replaced_atom_when_undoped_percent": 1.7}, "scattering_potential_for_electrons_eV_ang3": 15.0}, "LAK, a meta-GGA made for gaps and bonding": {"k_mesh": "3×3×3, through Γ", "spin": "It was run without spin.", "outcome": "Each dopant gives 1 free electron to the host's conduction band, or 9.5×10²⁰ cm⁻³.", "undoped_gap_eV": 1.913, "gap_change_eV": -0.086, "conduction_edge": {"shift_eV": -0.075, "weight_kept_percent": 98, "on_the_dopant_percent": 1.1}, "valence_edge": {"shift_eV": 0.011, "weight_kept_percent": 88, "on_the_dopant_percent": 0.0, "split_between": [{"shift_eV": -0.268, "weight_percent": 8}, {"shift_eV": 0.035, "weight_percent": 81}]}, "free_electrons": {"with_the_dopant": {"fermi_level_above_the_conduction_edge_eV": 1.164, "fermi_level_above_the_valence_edge_eV": 2.992, "absorption_edge's_rise_eV": 1.088, "optical_mass_in_electron_masses": 0.4, "unscreened_plasma_energy_eV": 1.81}, "undoped_in_a_uniform_background": {"gap_change_eV": -0.006, "fermi_level_above_the_conduction_edge_eV": 1.174, "absorption_edge's_rise_eV": 1.178, "optical_mass_in_electron_masses": 0.391, "unscreened_plasma_energy_eV": 1.83}, "undoped_with_rigid_bands": {"fermi_level_above_the_conduction_edge_eV": 1.172, "absorption_edge's_rise_eV": 1.182, "optical_mass_in_electron_masses": 0.392, "unscreened_plasma_energy_eV": 1.83, "states_at_the_fermi_level_per_eV_cm3": 1.6e+21}}, "band_at_the_fermi_surface": {"slope_over_the_undoped_band's": 0.98, "with_only_the_seven_nearest_put_down_to_the_array": 0.98, "with_the_array's_own_slowing": 0.98, "weight_kept_percent": 97, "on_the_dopant_percent": 0.8, "mostly_in_its_shell": "s", "on_the_replaced_atom_when_undoped_percent": 1.8}, "scattering_potential_for_electrons_eV_ang3": 16.0}, "agreement": "The methods agree on the number of free carriers. At the undoped lattice the gap narrows in HSE06, r²SCAN, TASK and LAK. Against the rigid bands', the optical mass changes by no more than 8% in HSE06, r²SCAN, TASK and LAK."}, "run_times": ["PBEsol relaxation of a doped cell in VASP, 12 runs (80 atoms): 560 to 1,882 s each on 8 vCPUs (AMD EPYC, Intel Xeon).", "r²SCAN relaxation of a doped cell in VASP, 9 runs (80 atoms): 596 to 6,522 s each on 32 vCPUs (AMD EPYC).", "r²SCAN bands of the doped cell in VASP (80 atoms): 1,025 s on 32 vCPUs (AMD EPYC).", "r²SCAN bands of the undoped cell in VASP (80 atoms): 659 s on 32 vCPUs (AMD EPYC).", "r²SCAN bands of the undoped cell with carriers in a uniform background in VASP (80 atoms): 745 s on 32 vCPUs (AMD EPYC).", "TASK bands of the doped cell in VASP (80 atoms): 1,814 s on 32 vCPUs (AMD EPYC).", "the undoped cell's bands in VASP, with no result: 1,878 s on 32 vCPUs (Intel Xeon).", "TASK bands of the undoped cell in VASP (80 atoms): 966 s on 32 vCPUs (AMD EPYC).", "TASK bands of the undoped cell with carriers in a uniform background in VASP (80 atoms): 1,816 s on 32 vCPUs (AMD EPYC).", "LAK bands of the doped cell in VASP (80 atoms): 1,179 s on 32 vCPUs (AMD EPYC).", "LAK bands of the undoped cell in VASP (80 atoms): 661 s on 32 vCPUs (Intel Xeon).", "LAK bands of the undoped cell with carriers in a uniform background in VASP (80 atoms): 913 s on 32 vCPUs (AMD EPYC).", "HSE06 bands of the doped cell in VASP (80 atoms): 8,024 s on 32 vCPUs (Intel Xeon).", "HSE06 bands of the undoped cell in VASP (80 atoms): 4,072 s on 32 vCPUs (AMD EPYC).", "HSE06 bands of the undoped cell with carriers in a uniform background in VASP (80 atoms): 5,181 s on 32 vCPUs (Intel Xeon).", "r²SCAN stress of the doped cell in VASP (80 atoms): 2,078 s on 16 vCPUs (AMD EPYC).", "r²SCAN stress of the undoped cell in VASP (80 atoms): 1,470 s on 16 vCPUs (AMD EPYC)."]}